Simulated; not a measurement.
{"material": "amorphous SiO₂/largely crystalline HfO₂ with an oxide layer of 75% Ce and 25% V", "family": "dipole layers between amorphous silica and largely crystalline hafnia", "design": {"dopant": "V", "codopant": "Ce", "share": 75}, "added_cations_1e14_per_cm2": {"Ce": 5.44, "V": 1.81}, "method": "Learned potentials made this structure. NEP89 quenched the two films, and PET-MAD relaxed them, and then, with every mass set to 25 u, melted the middle of the stack at 5000 K, held it at 3200 K for 4.5 ps, cooled it to 1400 K in 9 ps and then to 100 K, and relaxed it. r²SCAN at 500 eV (PAW, Γ point, dipole correction) then relaxed it for up to 12 steps, towards 0.12 eV/Å. Atoms tagged 0 stayed where the potentials put them, and those tagged 2 moved as one body. The undoped stacks' and crystalline oxides' values were calculated beforehand in the DFT code, with the same PAW files. A threshold shift is the vacuum step of a blank, which is the same stack with a layer of HfO₂, less this stack's.", "check_against_measurements": "This method missed its check: for six elements, differences between mean shifts were 0.32 V off, where 0.25 was allowed and predicting no change gives 0.44. That supports a large change's direction, and not its size. The other quantities are unchecked. No measured shift was compared for Ce. No measured shift was compared for V.", "limits": "There is no silicon channel, gate metal or fixed charge, and the layer was put at the interface by hand. The potentials have no explicit long-range electrostatics. PET-MAD's energies favour large dipoles more than r²SCAN's do, so it probably exaggerates differences between layers. The slab's free faces can set its gap. The melt's height is fixed by an assumed volume for each oxide, which the added thickness mostly repeats.", "note": "This is one small glass. Its step scatters from glass to glass by 0.6 to 1.2 V, depending on the layer, so only the mean of many is a prediction. A state's shares are as the DFT code divides it among the atoms, and another division would give other shares.", "zero_of_the_shifts": "The blank only adds HfO₂ to HfO₂, which should shift nothing, yet its vacuum step lies 0.26 ± 0.05 V from that of the stack with no layer, for an unknown cause. So the zero of these shifts is unsure by about that much, and those from the blank were mostly more negative than the measured ones.", "threshold_shift_of_all_cells_V": {"mean": -0.461, "standard_error": 0.061, "cells": 122, "mean_from_the_stack_with_no_layer": -0.198}, "r2SCAN": {"vacuum_step_hafnia_less_silica_eV": -1.915, "slab_gap_eV": 1.678, "highest_filled_state_shares": {"Si": 0.0, "O": 0.93, "Hf": 0.05, "V": 0.0, "Ce": 0.02}, "lowest_empty_state_shares": {"Si": 0.0, "O": 0.04, "Hf": 0.0, "V": 0.01, "Ce": 0.95}, "threshold_shift_V": 0.667, "largest_force_left_eV_per_angstrom": 0.105, "dopants": {"Ce": {"effective_coordination_number": 5.38, "oxygen_bond_angstrom": 2.253, "share_of_its_oxygens_on_Si": 0.21, "share_of_its_oxygens_on_Hf": 0.69}, "V": {"effective_coordination_number": 3.92, "oxygen_bond_angstrom": 1.704, "share_of_its_oxygens_on_Si": 0.12, "share_of_its_oxygens_on_Hf": 0.5}}, "Si_O_Si_bridges": 44, "oxygens_on_one_Si": 9, "O_O_bonds": 0}, "structure_from_the_learned_potentials": {"cell_angstrom": [10.5, 10.5, 30.0], "elements": "Si O O O O O O Si O Si O O Si O Si Si O O O O O O O Si O Si Si Si O Si O O Si O Si O O O Si Si O O O O O O Si Si O O O O O O Si Si O O O O O Si Si O O O O Si O Si O Si Hf O O Hf O O Hf Hf Hf O O Hf O O Hf O O O O O O Hf Hf O O Hf O O O O O O O O Hf O O Hf O O Hf Hf O O Hf O O O O O O Hf O Hf O O O Hf O O O Hf Hf Hf Hf O O O O O Hf Hf O O O O O V Ce O O O V Ce Ce O Ce O Ce O O O Ce O O O O", "tags": "1110101010101110100110010101011000111110100101100001110011010011010000012111122211122211212122121112111211122212212212112221211112122121212122221111111111111111111111111", "positions_angstrom": [[9.073, 4.268, 11.588], [2.805, 9.842, 11.438], [1.927, 1.708, 12.006], [4.388, 4.452, 6.378], [2.299, 7.241, 11.626], [7.135, 4.186, 6.311], [7.434, 9.404, 15.097], [8.097, 5.47, 6.687], [7.928, 3.339, 10.891], [2.338, 1.19, 6.123], [6.4, 1.416, 10.128], [5.652, 2.505, 7.756], [5.741, 6.326, 9.379], [7.187, 6.638, 10.039], [7.805, 8.606, 13.704], [0.326, 8.301, 8.748], [10.344, 4.303, 20.633], [5.387, 7.601, 8.356], [7.51, 8.94, 7.289], [5.321, 3.464, 11.481], [4.068, 2.896, 13.846], [2.685, 3.723, 8.091], [7.8, 0.941, 7.88], [0.551, 2.105, 11.24], [9.202, 10.196, 5.734], [6.619, 2.486, 11.346], [0.176, 9.542, 6.065], [4.513, 4.019, 12.791], [9.549, 5.746, 5.986], [3.206, 0.916, 11.355], [9.499, 2.61, 15.26], [5.148, 8.707, 6.094], [6.307, 1.23, 8.527], [0.181, 9.492, 7.679], [1.742, 8.679, 11.214], [8.502, 4.824, 12.98], [10.008, 0.841, 11.262], [4.639, 6.414, 10.575], [8.701, 6.337, 9.536], [5.132, 10.328, 6.35], [6.625, 7.631, 13.242], [1.743, 5.409, 6.15], [5.978, 4.854, 8.592], [4.538, 0.865, 12.23], [0.517, 6.892, 7.957], [3.35, 1.635, 9.873], [3.662, 6.444, 11.889], [0.481, 6.482, 6.383], [0.49, 7.967, 5.598], [2.345, 2.781, 5.665], [3.814, 0.568, 5.805], [4.228, 7.078, 13.3], [1.572, 8.669, 9.621], [9.419, 7.827, 9.468], [2.765, 4.144, 6.52], [6.256, 7.944, 7.025], [9.518, 5.479, 10.629], [3.288, 4.898, 12.217], [8.501, 5.274, 8.262], [6.866, 1.99, 12.923], [6.557, 0.323, 5.688], [7.849, 10.387, 6.618], [5.725, 6.617, 14.174], [6.103, 2.348, 15.613], [1.267, 0.123, 5.493], [0.916, 2.526, 9.71], [5.297, 0.058, 7.976], [2.272, 2.344, 8.836], [1.971, 1.234, 7.706], [5.749, 4.013, 7.202], [7.004, 6.656, 6.407], [9.832, 10.136, 12.342], [10.183, 2.122, 24.072], [1.199, 7.338, 14.542], [7.437, 4.288, 20.841], [0.094, 9.048, 20.371], [7.627, 7.179, 20.833], [3.785, 3.87, 24.498], [2.343, 7.369, 22.977], [4.934, 5.619, 24.065], [5.845, 3.125, 17.483], [2.36, 1.369, 19.88], [4.751, 3.63, 20.244], [10.181, 5.621, 24.08], [6.183, 5.62, 22.48], [6.225, 0.369, 24.446], [0.703, 2.369, 20.404], [2.232, 3.842, 20.941], [9.034, 7.372, 24.507], [4.622, 9.83, 20.057], [9.037, 0.378, 24.506], [7.167, 0.26, 20.822], [9.034, 3.87, 24.502], [4.932, 9.116, 24.07], [3.534, 8.247, 19.465], [0.933, 9.114, 22.495], [4.026, 4.102, 17.061], [8.897, 5.609, 20.312], [6.944, 5.938, 15.241], [0.976, 3.872, 24.445], [10.183, 0.567, 20.573], [1.361, 4.519, 18.31], [10.409, 6.995, 20.336], [3.461, 9.118, 22.683], [9.066, 5.514, 18.376], [1.652, 9.248, 19.159], [5.722, 5.311, 20.352], [8.712, 2.122, 22.683], [0.977, 0.371, 24.445], [7.598, 7.371, 22.973], [8.837, 0.797, 17.244], [3.785, 7.369, 24.497], [10.184, 9.12, 24.082], [1.493, 5.572, 20.307], [8.711, 9.123, 22.696], [3.457, 5.62, 22.681], [7.572, 6.019, 17.158], [0.94, 2.12, 22.489], [5.218, 7.324, 20.119], [1.016, 1.688, 17.056], [0.931, 5.624, 22.493], [3.464, 2.118, 22.688], [6.226, 3.876, 24.445], [6.696, 8.845, 19.885], [3.786, 0.367, 24.501], [8.404, 0.835, 19.198], [2.534, 6.312, 16.444], [7.711, 3.885, 16.81], [6.197, 5.108, 18.386], [7.599, 0.372, 22.978], [2.36, 7.364, 20.931], [8.71, 5.622, 22.692], [6.225, 7.366, 24.441], [6.001, 9.213, 16.618], [7.596, 3.872, 22.973], [5.21, 1.299, 14.064], [4.932, 2.119, 24.077], [6.625, 10.176, 18.265], [6.186, 2.126, 22.495], [9.876, 8.225, 16.4], [0.975, 7.372, 24.455], [6.186, 9.115, 22.488], [2.347, 3.869, 22.972], [2.348, 0.368, 22.974], [9.096, 7.631, 13.93], [3.255, 6.064, 19.034], [1.818, 9.82, 16.053], [8.812, 9.232, 19.47], [8.294, 9.612, 12.506], [2.844, 5.174, 17.588], [3.057, 8.294, 15.294], [0.317, 8.922, 11.909], [4.484, 1.638, 18.052], [9.607, 5.543, 15.79], [10.145, 7.108, 15.198], [5.111, 1.553, 20.278], [7.723, 3.741, 14.562], [10.333, 0.138, 13.789], [2.645, 0.538, 17.819], [3.99, 8.831, 17.528], [10.13, 0.158, 15.843], [4.689, 10.28, 15.299], [10.362, 3.364, 11.947], [5.564, 5.016, 13.586], [9.984, 3.461, 17.135], [6.84, 7.743, 17.858], [9.669, 2.489, 19.04], [6.837, 2.224, 19.002], [5.15, 7.523, 15.501]]}, "structure_after_r2SCAN": {"cell_angstrom": [10.5, 10.5, 30.0], "elements": "Si O O O O O O Si O Si O O Si O Si Si O O O O O O O Si O Si Si Si O Si O O Si O Si O O O Si Si O O O O O O Si Si O O O O O O Si Si O O O O O Si Si O O O O Si O Si O Si Hf O O Hf O O Hf Hf Hf O O Hf O O Hf O O O O O O Hf Hf O O Hf O O O O O O O O Hf O O Hf O O Hf Hf O O Hf O O O O O O Hf O Hf O O O Hf O O O Hf Hf Hf Hf O O O O O Hf Hf O O O O O V Ce O O O V Ce Ce O Ce O Ce O O O Ce O O O O", "tags": "1110101010101110100110010101011000111110100101100001110011010011010000012111122211122211212122121112111211122212212212112221211112122121212122221111111111111111111111111", "positions_angstrom": [[9.146, 4.315, 11.514], [2.906, 9.916, 11.295], [1.967, 1.75, 12.004], [4.388, 4.452, 6.378], [2.51, 7.353, 11.71], [7.135, 4.186, 6.311], [7.749, 9.408, 15.059], [8.097, 5.47, 6.687], [7.994, 3.405, 10.81], [2.338, 1.19, 6.123], [6.413, 1.46, 10.128], [5.652, 2.505, 7.756], [5.778, 6.328, 9.368], [7.228, 6.635, 10.026], [8.11, 8.615, 13.678], [0.326, 8.301, 8.748], [10.872, 4.398, 20.561], [5.387, 7.601, 8.356], [7.51, 8.94, 7.289], [5.424, 3.521, 11.557], [4.276, 2.96, 13.964], [2.685, 3.723, 8.091], [7.8, 0.941, 7.88], [0.597, 2.14, 11.221], [9.202, 10.196, 5.734], [6.709, 2.548, 11.308], [0.176, 9.542, 6.065], [4.684, 4.093, 12.9], [9.549, 5.746, 5.986], [3.266, 0.991, 11.351], [9.965, 2.764, 15.21], [5.148, 8.707, 6.094], [6.307, 1.23, 8.527], [0.181, 9.492, 7.679], [1.884, 8.708, 11.148], [8.573, 4.917, 12.889], [10.087, 0.86, 11.155], [4.724, 6.399, 10.6], [8.736, 6.355, 9.505], [5.132, 10.328, 6.35], [6.978, 7.586, 13.219], [1.743, 5.409, 6.15], [5.978, 4.854, 8.592], [4.551, 0.94, 12.307], [0.517, 6.892, 7.957], [3.392, 1.711, 9.874], [3.847, 6.518, 11.961], [0.481, 6.482, 6.383], [0.49, 7.967, 5.598], [2.345, 2.781, 5.665], [3.814, 0.568, 5.805], [4.546, 7.178, 13.304], [1.639, 8.567, 9.577], [9.42, 7.862, 9.468], [2.765, 4.144, 6.52], [6.256, 7.944, 7.025], [9.623, 5.501, 10.551], [3.451, 5.003, 12.401], [8.501, 5.274, 8.262], [7.045, 2.006, 12.85], [6.557, 0.323, 5.688], [7.849, 10.387, 6.618], [6.066, 6.627, 14.183], [6.466, 2.432, 15.552], [1.267, 0.123, 5.493], [0.934, 2.589, 9.705], [5.297, 0.058, 7.976], [2.272, 2.344, 8.836], [1.971, 1.234, 7.706], [5.749, 4.013, 7.202], [7.004, 6.656, 6.407], [9.978, 10.175, 12.251], [10.72, 2.213, 24.022], [1.628, 7.459, 14.49], [7.964, 4.384, 20.788], [0.62, 9.141, 20.322], [8.157, 7.27, 20.79], [4.322, 3.962, 24.448], [2.879, 7.46, 22.927], [5.47, 5.71, 24.015], [6.317, 3.213, 17.44], [2.856, 1.493, 19.772], [5.278, 3.732, 20.225], [10.718, 5.712, 24.03], [6.72, 5.711, 22.43], [6.762, 0.46, 24.396], [1.212, 2.467, 20.358], [2.75, 3.938, 20.889], [9.57, 7.463, 24.457], [5.116, 9.942, 20.042], [9.573, 0.469, 24.456], [7.698, 0.368, 20.771], [9.571, 3.961, 24.452], [5.468, 9.207, 24.02], [4.053, 8.36, 19.444], [1.469, 9.205, 22.445], [4.484, 4.173, 17.027], [9.427, 5.705, 20.271], [7.305, 5.933, 15.22], [1.513, 3.964, 24.395], [10.713, 0.656, 20.522], [1.843, 4.676, 18.241], [10.944, 7.088, 20.277], [3.997, 9.209, 22.633], [9.5, 5.586, 18.342], [2.174, 9.375, 19.115], [6.246, 5.405, 20.309], [9.249, 2.213, 22.633], [1.513, 0.462, 24.395], [8.135, 7.462, 22.923], [9.347, 0.852, 17.172], [4.321, 7.46, 24.447], [10.72, 9.211, 24.032], [2.023, 5.667, 20.258], [9.248, 9.214, 22.646], [3.994, 5.71, 22.631], [8.025, 6.09, 17.095], [1.476, 2.211, 22.439], [5.744, 7.428, 20.072], [1.516, 1.85, 16.978], [1.468, 5.715, 22.443], [4.0, 2.209, 22.638], [6.762, 3.967, 24.395], [7.227, 8.928, 19.848], [4.322, 0.458, 24.451], [8.93, 0.921, 19.121], [3.023, 6.423, 16.386], [8.182, 3.942, 16.742], [6.655, 5.188, 18.328], [8.136, 0.463, 22.928], [2.885, 7.467, 20.885], [9.247, 5.713, 22.642], [6.761, 7.457, 24.391], [6.424, 9.281, 16.625], [8.133, 3.963, 22.923], [5.45, 1.378, 14.038], [5.468, 2.21, 24.027], [7.112, 10.264, 18.242], [6.722, 2.217, 22.445], [10.359, 8.45, 16.318], [1.512, 7.462, 24.405], [6.722, 9.206, 22.438], [2.884, 3.96, 22.922], [2.885, 0.459, 22.924], [9.466, 7.729, 13.912], [3.785, 6.171, 18.979], [2.282, 9.986, 15.979], [9.336, 9.318, 19.423], [8.463, 9.626, 12.451], [3.342, 5.296, 17.541], [3.497, 8.394, 15.226], [0.467, 8.966, 11.852], [5.013, 1.714, 18.025], [10.017, 5.749, 15.808], [10.569, 7.279, 15.164], [5.673, 1.633, 20.237], [8.078, 3.745, 14.512], [10.476, 0.253, 13.668], [3.143, 0.661, 17.749], [4.459, 8.94, 17.506], [10.672, 0.358, 15.726], [5.06, 10.34, 15.291], [10.38, 3.368, 11.964], [5.786, 5.048, 13.663], [10.467, 3.603, 17.076], [7.324, 7.817, 17.805], [10.181, 2.579, 18.976], [7.365, 2.313, 18.929], [5.548, 7.577, 15.492]]}, "run_times": ["melt and quench of 2 cells with the learned potential PET-MAD, 64 runs (169 atoms): 2,076 to 7,426 s each on 4 vCPUs (AMD EPYC, Intel Xeon).", "r²SCAN relaxation, 126 runs (169 atoms): 527 to 4,284 s each on 16 vCPUs (AMD EPYC, Intel Xeon).", "HSE06 single point, 4 runs (169 atoms): 1,064 to 1,341 s each on 16 vCPUs (AMD EPYC, Intel Xeon).", "r²SCAN relaxation, with no result as it passed its time limit: 21,604 s on 16 vCPUs (Intel Xeon)."]}